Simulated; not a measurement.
{"title": "I* + H* → HI(g), at the two atoms of one dimer (Ge–I and Ge–H) on Si(001)-2×1", "sort": "recombinative desorption", "process": "epitaxy on Si from the vapour, or its doping, pretreatment or contamination", "equation": "I* + H* → HI(g)", "surface": "Si(001)-2×1: rows of dimers, eight to a cell. It is clean but for the reacting site. The site is the two atoms of one dimer (Ge and Ge), of which the first bears I and the second H. In the equation, * marks a group on the surface.", "series": [{"series": "recombinative desorption, as the reaction changes (crystal: Si; face: (001)-2×1; cover of the other sites: none; site: the two atoms of one dimer; site's atoms: Ge and Ge)", "what_changes": "the reaction", "here": "I* + H* → HI(g), at the two atoms of one dimer (Ge–I and Ge–H)"}, {"series": "recombinative desorption, as the site's atoms change (reaction: I* + H* → HI(g); crystal: Si; face: (001)-2×1; cover of the other sites: none; site: the two atoms of one dimer)", "what_changes": "the site's atoms", "here": "at the two atoms of one dimer (Ge–I and Ge–H)"}, {"series": "recombinative desorption, as the face changes (reaction: I* + H* → HI(g); crystal: Si; cover of the other sites: none; site's atoms: Ge and Ge)", "what_changes": "the face", "here": "(001)-2×1, at the two atoms of one dimer (Ge–I and Ge–H)"}, {"series": "recombinative desorption, as the cover of the other sites changes (reaction: I* + H* → HI(g); crystal: Si; face: (001)-2×1; at the two atoms of one dimer (Ge–I and Ge–H))", "what_changes": "the cover of the other sites", "here": "none"}, {"series": "recombinative desorption, as the site changes (reaction: I* + H* → HI(g); crystal: Si; face: (001)-2×1; cover of the other sites: none; site's atoms: Ge and Ge)", "what_changes": "the site", "here": "at the two atoms of one dimer (Ge–I and Ge–H)"}], "method": {"slab": "The slab has 7 atomic layers, and was built at the bulk's r²SCAN+rVV10 lattice constants. Its lowest two layers are held, as is the underside's ending of H. The top's reconstruction and cover were chosen, and weren't tested against others. For this record DFT relaxed all but the 64 held atoms of the slab's 146 (Ge₂Si₁₁₀H₃₃I), in a periodic cell of 15.37 by 15.37 Å at 90° (2.36 nm²) that is 25 Å high.", "dft": "Plane-wave PAW DFT in our DFT code, with a cutoff of 510 eV (around which the plane waves fade out), the single k-point (0.25, 0.25), Gaussian smearing of 0.02 eV and a dipole correction. Each gas is one molecule in a box, at the same cutoff. Structures were converged on r²SCAN+rVV10's own forces, to 0.03 eV/Å unless a doubt says otherwise, by our optimiser, in which a learned potential only chooses the next point. Each energy is then a single point with a search for lower electronic states, magnetic ones included. The values in HSE06-D3(BJ), rev-vdW-DF2 and RPBE are such single points on r²SCAN+rVV10's structures, and not those methods' own minima or saddles. RPBE has no dispersion term, so can put a state that dispersion binds, as it does a large adsorbed molecule, far too high.", "search": "Paths were searched with the potential PET-MAD (PET-MAD-S 1.6, learned from r²SCAN without spin), with D3(BJ) added. From 3 choices of reacting atoms it relaxed 189 poses with the bonds half made, tried to climb from 5 of them to saddles, and drove the bonds from 20 other starts, and found 20 paths, repeats included. One of the lowest paths was then tried in DFT. Each saddle has a negative curvature in DFT, and was followed down on both sides. A lower path, or another reaction altogether, may exist.", "zero_point_terms": "They are harmonic, from the vibrations of 8 atoms at and around the reacting bonds, with all the others held. Each is for r²SCAN+rVV10's own states, and needn't suit a method whose value is between others.", "warnings": "The optimiser's points go through the program's interface for dynamics, which can warn of a trajectory's energy whenever the search jumps to an unrelated structure. A real change of electronic state at a given structure shows against its single point, and is then listed as a doubt."}, "known_errors": ["This sort of step missed our check against measurements. Against 6 measured barriers to the desorption of H₂ from Si, Ge and diamond, and of HCl and HBr from Ge, with zero-point terms added and the lowest of our mechanisms for each, r²SCAN+rVV10 was off by 0.33 eV on average (15% of their mean size), and too high in 4. On the same structures the error was 0.34 eV (15%) in HSE06-D3(BJ), 0.43 eV (19%) in rev-vdW-DF2, 0.49 eV (21%) in RPBE. Of 8 differences over 0.3 eV between those cases, r²SCAN+rVV10 had the right sign in 8, and was off by 0.63 eV (39%) on average. Most of the references rest on desorption peaks with an assumed prefactor, and are uncertain by about 15%. The largest misses, on diamond, are each for one mechanism. ", "In 94 random steps of this kind, a second search with two to four times the tries found a path more than 0.1 eV lower, or one with no barrier, in 6, where barriers averaged 1.0 eV. Six slower ones hadn't ended, and neither search can find a mechanism that wasn't among its routes.", "On our structures, mostly of non-metals, VASP's single points repeated 133 of r²SCAN+rVV10's barriers to 0.008 eV on average (1% of their mean size), and 159 reaction energies to 0.012 eV (1%). A finer k-mesh moved such values by under 0.01 eV on average (under 1%), and by 0.17 eV at most.", "Energies are electronic ones, extrapolated to no smearing, with no zero-point, thermal or entropy terms and no spin–orbit coupling. They hold for this slab and coverage, and the slab's size wasn't varied for this case."], "reacting_bonds": {"site_and_mechanism": "the two groups join and leave", "bonds_to_form": ["I145–H146"], "bonds_to_break": ["Ge12–H146"], "bonds_free_to_break_or_stay": ["Ge11–I145"]}, "outcome": "One saddle was found on the path. The path's largest rise is from the surface before the step to the products apart.", "values": [{"quantity": "barrier", "definition": "The energy of the saddle less that of the surface before the step.", "eV": {"r²SCAN+rVV10": 1.76, "HSE06-D3(BJ)": 1.74, "rev-vdW-DF2": 1.48, "RPBE": 1.47}, "agreement": "The slab's 3 methods with dispersion span 0.28 eV, or 16% of r²SCAN+rVV10's value.", "zero_point_term_to_add_eV": {"r²SCAN+rVV10": -0.07}}, {"quantity": "reverse barrier", "definition": "The energy of the saddle less that of the path's end.", "eV": {"r²SCAN+rVV10": 0.02, "HSE06-D3(BJ)": 0.04, "rev-vdW-DF2": 0.03, "RPBE": 0.02}, "agreement": "The slab's 3 methods with dispersion span 0.02 eV.", "zero_point_term_to_add_eV": {"r²SCAN+rVV10": -0.01}}, {"quantity": "largest rise", "definition": "Each method's own largest rise from one state to a later one, between the reactants and the products, among the states that it calculated. In r²SCAN+rVV10 it's from the surface before the step to the products apart.", "eV": {"r²SCAN+rVV10": 2.31, "HSE06-D3(BJ)": 2.38, "rev-vdW-DF2": 1.98, "RPBE": 1.55}, "agreement": "The slab's 3 methods with dispersion span 0.40 eV, or 17% of r²SCAN+rVV10's value.", "zero_point_term_to_add_eV": {"r²SCAN+rVV10": -0.09}}, {"quantity": "reaction energy", "definition": "The energy of the products apart less that of the surface before the step. It's negative where the step releases energy. The surface after is the lowest of 3 relaxed forms.", "eV": {"r²SCAN+rVV10": 2.31, "HSE06-D3(BJ)": 2.38, "rev-vdW-DF2": 1.98, "RPBE": 1.55}, "agreement": "The slab's 3 methods with dispersion agree on the sign, and span 0.40 eV, or 17% of r²SCAN+rVV10's value. RPBE, without dispersion, has the same sign as r²SCAN+rVV10.", "zero_point_term_to_add_eV": {"r²SCAN+rVV10": -0.09}}, {"quantity": "reaction energy before anything leaves", "definition": "The energy of the path's end less that of the surface before the step.", "eV": {"r²SCAN+rVV10": 1.73, "HSE06-D3(BJ)": 1.7, "rev-vdW-DF2": 1.45, "RPBE": 1.45}, "agreement": "The slab's 3 methods with dispersion agree on the sign, and span 0.28 eV, or 16% of r²SCAN+rVV10's value. RPBE, without dispersion, has the same sign as r²SCAN+rVV10.", "zero_point_term_to_add_eV": {"r²SCAN+rVV10": -0.06}}, {"quantity": "desorption energy of what leaves", "definition": "The energy of the products apart less that of the path's end. It includes the surface's relaxation afterwards, and no barrier to it was searched for.", "eV": {"r²SCAN+rVV10": 0.57, "HSE06-D3(BJ)": 0.68, "rev-vdW-DF2": 0.53, "RPBE": 0.1}, "agreement": "The slab's 3 methods with dispersion agree on the sign, and span 0.15 eV, or 26% of r²SCAN+rVV10's value. RPBE, without dispersion, has the same sign as r²SCAN+rVV10.", "zero_point_term_to_add_eV": {"r²SCAN+rVV10": -0.03}}], "rate_constants": {"about": "log₁₀ of rates in s⁻¹ over one saddle at one site, by harmonic transition-state theory. Each takes its method's energies, and r²SCAN+rVV10's quantum vibrations of the atoms that the zero-point terms cover, with those under 50 cm⁻¹ raised to that. The spread is that of the methods with dispersion. It isn't the whole error, since tunnelling, other paths, anharmonic motion and the other atoms' entropy are left out. None is given where a barrier is too low for the theory, or from a molecule that the method binds by under 3kT. They haven't been checked against measurements, and aren't rates of growth or etching.", "tables": [{"of": "From the surface before the step over the saddle. The products lie above this saddle, so the whole step can be far slower.", "rates": [{"celsius": 400, "log10_per_second": {"r²SCAN+rVV10": 0.6, "HSE06-D3(BJ)": 0.7, "rev-vdW-DF2": 2.7, "RPBE": 2.8}, "spread_in_decades": 2.1}, {"celsius": 600, "log10_per_second": {"r²SCAN+rVV10": 3.6, "HSE06-D3(BJ)": 3.7, "rev-vdW-DF2": 5.2, "RPBE": 5.3}, "spread_in_decades": 1.6}, {"celsius": 800, "log10_per_second": {"r²SCAN+rVV10": 5.5, "HSE06-D3(BJ)": 5.6, "rev-vdW-DF2": 6.7, "RPBE": 6.8}, "spread_in_decades": 1.2}, {"celsius": 1000, "log10_per_second": {"r²SCAN+rVV10": 6.7, "HSE06-D3(BJ)": 6.8, "rev-vdW-DF2": 7.8, "RPBE": 7.9}, "spread_in_decades": 1.1}]}, {"of": "Backwards from the path's end over the saddle. The molecule can desorb instead, so this doesn't rank gases by how readily they react.", "rates": [{"celsius": 400, "log10_per_second": {"r²SCAN+rVV10": null, "HSE06-D3(BJ)": 11.8, "rev-vdW-DF2": null, "RPBE": null}}, {"celsius": 600, "log10_per_second": {"r²SCAN+rVV10": null, "HSE06-D3(BJ)": 11.8, "rev-vdW-DF2": null, "RPBE": null}}, {"celsius": 800, "log10_per_second": {"r²SCAN+rVV10": null, "HSE06-D3(BJ)": 11.8, "rev-vdW-DF2": null, "RPBE": null}}, {"celsius": 1000, "log10_per_second": {"r²SCAN+rVV10": null, "HSE06-D3(BJ)": 11.9, "rev-vdW-DF2": null, "RPBE": null}}]}]}, "notes": ["HSE06-D3(BJ)'s values are less sure, since the program warned of the surface before the step, the saddle, the path's end and the surface after the step (dispersion reference change)."], "states": {"about": "All of these are r²SCAN+rVV10's, unless a key names another method. An atom's number is its place in the cell, and a bonded neighbour is any atom within about 1.3 times the sum of the covalent radii, which at a saddle can be a mere contact. Energies count from the surface before the step, with any arriving gas far away. An imaginary wavenumber is from DFT's curvature along a direction that the optimiser's model gave, so its size is a lower limit. Stiff vibrations are the harmonic ones above 1300 cm⁻¹, of the atoms around the reacting bonds alone. Bader's charges are left out where their basins were doubtful, and on a slab with covalent bonds between like atoms, where their signs can mislead. Löwdin's are on another scale, and are too positive by the electrons that their orbitals miss, as their mean shows. A slab's gap and edges are those of the whole thin slab at its k-points, surface states and underside included, so they aren't the material's own. Those points omit Γ, so they can overstate even the slab's gap, and serve only to compare states. Where a molecule has no bound empty level, its LUMO is a state of its box. The dipole is the whole cell's, and is positive where its positive end is on top.", "in_order": [{"state": "the surface before the step", "is": "a minimum", "energy_eV": 0.0, "lengths_Å": {"I145–H146": 4.12, "Ge12–H146": 1.53, "Ge11–I145": 2.55}, "stiff_vibrations_per_cm": [2086], "bonded_neighbours_Å": {"Ge11": "Si27 2.40, Si23 2.40, Ge12 2.50, I145 2.55", "Ge12": "H146 1.53, Si28 2.40, Si24 2.40, Ge11 2.50", "I145": "Ge11 2.55", "H146": "Ge12 1.53"}, "loewdin_charges_e": {"Ge11": 0.1, "Ge12": 0.08, "I145": -0.11, "H146": 0.0, "mean of all atoms": 0.04}, "gap_eV": {"r²SCAN+rVV10": 0.64, "HSE06-D3(BJ)": 1.02}, "band_edges_from_the_vacuum_eV": {"r²SCAN+rVV10": {"highest_filled": -5.42, "lowest_empty": -4.78}, "HSE06-D3(BJ)": {"highest_filled": -5.59, "lowest_empty": -4.57}}, "dipole_e_Å": -0.4}, {"state": "the path's start", "is": "a minimum", "energy_eV": 0.0, "lengths_Å": {"I145–H146": 4.12, "Ge12–H146": 1.53, "Ge11–I145": 2.55}}, {"state": "the saddle", "is": "a saddle", "energy_eV": 1.76, "lengths_Å": {"I145–H146": 1.65, "Ge12–H146": 2.75, "Ge11–I145": 2.91}, "angles_deg": {"Ge12–H146–I145": 124, "Ge11–I145–H146": 76}, "imaginary_wavenumber_per_cm": 50, "stiff_vibrations_per_cm": [1973], "bonded_neighbours_Å": {"Ge11": "Si23 2.39, Si27 2.39, Ge12 2.55, I145 2.91", "Ge12": "Si24 2.47, Si28 2.47, Ge11 2.55", "I145": "H146 1.65, Ge11 2.91", "H146": "I145 1.65"}, "loewdin_charges_e": {"Ge11": 0.09, "Ge12": -0.2, "I145": 0.23, "H146": 0.11, "mean of all atoms": 0.04}, "gap_eV": {"r²SCAN+rVV10": 0.63, "HSE06-D3(BJ)": 1.01}, "dipole_e_Å": 0.04}, {"state": "the path's end", "is": "a minimum", "energy_eV": 1.73, "lengths_Å": {"I145–H146": 1.62, "Ge12–H146": 3.7, "Ge11–I145": 2.94}, "stiff_vibrations_per_cm": [2234], "bonded_neighbours_Å": {"Ge11": "Si27 2.39, Si23 2.39, Ge12 2.57, I145 2.94", "Ge12": "Si24 2.48, Si28 2.48, Ge11 2.57", "I145": "H146 1.62, Ge11 2.94", "H146": "I145 1.62"}, "loewdin_charges_e": {"Ge11": 0.09, "Ge12": -0.17, "I145": 0.26, "H146": 0.12, "mean of all atoms": 0.04}, "gap_eV": {"r²SCAN+rVV10": 0.62, "HSE06-D3(BJ)": 1.0}, "dipole_e_Å": 0.1}, {"state": "the surface after the step", "is": "a minimum", "bonded_neighbours_Å": {"Ge11": "Si27 2.38, Si23 2.38, Ge12 2.52", "Ge12": "Si24 2.47, Si28 2.47, Ge11 2.52"}, "loewdin_charges_e": {"Ge11": 0.19, "Ge12": -0.13, "mean of all atoms": 0.04}, "gap_eV": {"r²SCAN+rVV10": 0.6, "HSE06-D3(BJ)": 0.98}, "band_edges_from_the_vacuum_eV": {"r²SCAN+rVV10": {"highest_filled": -5.32, "lowest_empty": -4.72}, "HSE06-D3(BJ)": {"highest_filled": -5.48, "lowest_empty": -4.5}}, "dipole_e_Å": -0.29}, {"state": "the leaving gas", "is": "a molecule of HI", "lengths_Å": {"I145–H146": 1.61}, "stiff_vibrations_per_cm": [2321], "bonded_neighbours_Å": {"I145": "H146 1.61", "H146": "I145 1.61"}, "loewdin_charges_e": {"I145": -0.04, "H146": 0.11, "mean of all atoms": 0.04}, "homo_lumo_gap_eV": {"r²SCAN+rVV10": 5.62, "HSE06-D3(BJ)": 6.2}}]}, "structures": {"about": "Positions in Å of the reacting groups and the atoms that hold them, with the vacuum along +z. The slab is periodic in its plane, so two bonded atoms may be printed a cell apart. The minima and saddles are r²SCAN+rVV10's.", "the path's start": "Ge11 8.29 7.69 14.95; Ge12 10.78 7.69 15.06; Si23 7.79 5.65 13.78; Si24 11.43 5.78 13.76; Si27 7.79 9.72 13.78; Si28 11.43 9.60 13.76; I145 7.29 7.68 17.29; H146 11.34 7.69 16.49", "the saddle": "Ge11 8.50 7.69 14.74; Ge12 10.96 7.69 15.41; Si23 7.78 5.63 13.77; Si24 11.44 5.87 13.82; Si27 7.78 9.74 13.77; Si28 11.44 9.51 13.82; I145 7.67 7.69 17.53; H146 9.32 7.70 17.62", "the path's end": "Ge11 8.51 7.69 14.74; Ge12 10.97 7.69 15.46; Si23 7.79 5.63 13.76; Si24 11.42 5.88 13.83; Si27 7.78 9.74 13.76; Si28 11.42 9.50 13.83; I145 6.97 7.69 17.25; H146 8.36 7.69 18.09"}, "run_times": ["relaxations with the learned potential PET-MAD and D3(BJ) (146 atoms): 118 s on 8 vCPUs (AMD EPYC).", "r²SCAN+rVV10 relaxation in our DFT code, with the learned potential PET-MAD choosing the steps, 6 runs (144 to 146 atoms): 66 to 321 s each on 16 vCPUs (AMD EPYC, Intel Xeon).", "r²SCAN+rVV10 single point in our DFT code, with a search for lower electronic states, 10 runs (144 to 146 atoms): 128 to 593 s each on 16 vCPUs (AMD EPYC, AMD EPYC 9R45, Intel Xeon).", "search for the step's paths with the learned potential PET-MAD and D3(BJ) (146 atoms): 4,630 s on 16 vCPUs (AMD EPYC).", "r²SCAN+rVV10 search for saddles and their ends in our DFT code, with the learned potential PET-MAD choosing the steps (146 atoms): 4,276 s on 16 vCPUs (Intel Xeon).", "r²SCAN+rVV10 relaxation of a molecule in our DFT code, with the learned potential PET-MAD choosing the steps (2 atoms): 19 s on 8 vCPUs (AMD EPYC).", "r²SCAN+rVV10 single point of a molecule in our DFT code, with a search for lower electronic states (2 atoms): 95 s on 8 vCPUs (Intel Xeon).", "rev-vdW-DF2 single point of a molecule in our DFT code, with a search for lower electronic states (2 atoms): 37 s on 8 vCPUs (Intel Xeon).", "RPBE single point of a molecule in our DFT code, with a search for lower electronic states (2 atoms): 44 s on 8 vCPUs (Intel Xeon).", "HSE06-D3(BJ) single point of a molecule in our DFT code, with a search for lower electronic states (2 atoms): 52 s on 8 vCPUs (Intel Xeon).", "rev-vdW-DF2 single point in our DFT code, with a search for lower electronic states (146 atoms): 120 s on 16 vCPUs (Intel Xeon).", "RPBE single point in our DFT code, with a search for lower electronic states (146 atoms): 119 s on 16 vCPUs (Intel Xeon).", "HSE06-D3(BJ) single point in our DFT code, with a search for lower electronic states (146 atoms): 23 s on one H100.", "rev-vdW-DF2 single points on 3 structures in our DFT code, with a search for lower electronic states (146 atoms): 491 s on 16 vCPUs (AMD EPYC).", "RPBE single points on 3 structures in our DFT code, with a search for lower electronic states (146 atoms): 311 s on 16 vCPUs (AMD EPYC).", "HSE06-D3(BJ) single points on 3 structures in our DFT code, with a search for lower electronic states (146 atoms): 65 s on one H100.", "r²SCAN+rVV10 force constants by finite differences in our DFT code, 4 runs (144 to 146 atoms): 369 to 988 s each on 16 vCPUs (AMD EPYC, Intel Xeon, Intel Xeon 6975P-C).", "r²SCAN+rVV10 force constants by finite differences in our DFT code (2 atoms): 76 s on 8 vCPUs (Intel Xeon)."]}